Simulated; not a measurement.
{"formula": "V6CuAl5", "space_group": "Immm", "property": "magnetic ground state among collinear orders", "method": {"name": "r²SCAN", "program": "dft", "known_error": "On metals of V to Ni other than oxides and halides in our tests, it told rightly whether a magnet has a net moment or is an antiferromagnet in 82 of 96, made strong magnets' net moments 14% too large on average, and gave moments to 13 of 22 that have no magnetic order. Its competing phases and elements may have used one too. Put on one zero, their energies agreed within 0.13 meV per atom in nine of ten, but about one magnetic run in fifty ended in another state."}, "notes": ["The moments are spins alone, and a site's is that within a sphere whose radius is about 0.4 of its atom's shortest bond.", "A label such as V1 counts that element's sites, in the structure's order.", "Plain r²SCAN's moments in the antiferromagnetic metals that we tested were about right where the measured ones are large, but 1 to 2 μB too high where those are about 2 μB or less. Plain r²SCAN also gives moments, small or large, to many metals that have no magnetic order.", "r²SCAN's large moments on V made several metals' volumes over 5% too large in our tests."], "caution": "Some of these results are doubtful; see the notes after them.", "values": {"magnetic_order": "antiferromagnetic", "kind_of_order_is_decided_in_this_method": true, "net_moment_μB_per_formula_unit": 0.0, "site_moments_μB": {"V1": [1.7, -1.7], "V2": [1.69, -1.69]}, "list_of_orders": [{"order": "the ground state's order (spins opposed in all of the V2–V2 pairs at 2.65 Å and all of the V1–V1 pairs at 3.79 Å)", "energy_meV_per_magnetic_atom": -173}, {"order": "spins opposed in all of the V2–V2 pairs at 2.65 Å and none of the V1–V1 pairs at 3.79 Å (1.2 μB on V)", "energy_meV_per_magnetic_atom": -30}, {"order": "spins opposed in half of the V2–V2 pairs at 2.65 Å and none of the V1–V1 pairs at 3.79 Å (0.8 μB on V)", "energy_meV_per_magnetic_atom": -16.1}, {"order": "no moments", "energy_meV_per_magnetic_atom": 0}]}, "structure": {"cell": {"a": 4.026, "b": 8.125, "c": 10.488}, "sites": [["V", "4g", 0, 0.2667, 0], ["V", "8l", 0, 0.2433, 0.3319], ["Cu", "2b", 0, 0.5, 0.5], ["Al", "2c", 0.5, 0.5, 0], ["Al", "4i", 0, 0, 0.1475], ["Al", "4j", 0.5, 0, 0.3238]], "relaxed_in": "r²SCAN", "starting_structure": "a calculated one from the Alexandria database"}, "ground_state": {"method": "r²SCAN", "program": "dft", "energy_above_hull_meV_per_atom": 0}, "notes_on_the_results": {"notes": ["By their coarse meshes of k-points, the list's energies can be several meV off.", "Spins are opposed in all of the V2–V2 pairs at 2.65 Å and in all of the V1–V2 pairs at 2.68 Å. The spins form alternating (110) layers, 1.8 Å apart.", "This is the lowest state found from 35 collinear starts. The list's distances and energies, per V, are from rougher runs with fewer k-points, on one structure close to the final one. With the two compared states relaxed and with the full k-points, this state lies 120 meV per V below the state without moments."]}}